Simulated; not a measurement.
{"formula": "CaRh3GaGe", "space_group": "P-6m2", "property": "optical response and colour of a metal", "method": {"name": "r²SCAN", "program": "dft", "known_error": "In our tests on 21 metals, its reflectance near 633 nm missed the measured one by 4 percentage points in the median, but by 19 to 28 in copper, TiN and AuAl₂, and in an earlier test by 38 in VN."}, "notes": ["The spectrum is that of independent particles, without local fields or spin–orbit coupling. The free electrons' damping isn't calculated, but taken as 0.1 eV. The transitions between bands are smeared by 0.1 eV, and their lifetimes, which would smooth peaks and dips, are left out.", "A reflectance is a flat surface's at normal incidence, and the colour is that of its mirror reflection in daylight. They and ε are means over polarisations. The film is free-standing and has that mean ε, and the sunlight is AM1.5G. The sphere is far smaller than the wavelength, and a value for a range is a mean over photon energy. The dip is the lowest clear local minimum from 390 to 750 nm, and its place is only rough.", "The lowest plasmon is taken as the first energy at which ε₁ rises through zero with an ε₂ under 2, or under 5 if that zero is sharp. The strongest peak of energy loss can lie far higher. Over 8 eV ε₁ often grazes zero, so the plasmon can be many eV wide, and another zero could have counted. Its energy hasn't been tested against measurement."], "values": {"unscreened_plasma_energy_of_free_electrons_eV": 5.62, "least_unscreened_plasma_energy_over_polarisations_eV": 3.1, "polarisation_of_plasmon_and_onset": "along c", "lowest_plasmon_eV": 12.41, "interband_onset_eV": null, "reflectance_percent": {"450 nm": 51, "550 nm": 67, "633 nm": 64, "650 nm": 64}, "permittivity_at_633_nm": {"ε1": -5.3, "ε2": 16}, "dip_in_reflectance": {"wavelength_nm": 650, "reflectance_percent": 64}, "interband_ε2": {"0.5 eV": 18, "0.75 eV": 36, "1 eV": 36, "1.25 eV": 20, "1.5 eV": 18, "2 eV": 16, "3 eV": 7.3, "5 eV": 6.2}, "plasmonic_quality_−ε1/ε2_at_633_nm": 0.34, "colour_CIELAB": {"L*": 84, "a*": -4, "b*": 12, "C*": 13}, "sunlight_absorbed_by_an_opaque_piece_percent": 37, "daylight_through_a_10_nm_film_percent": 31, "width_of_hyperbolic_range_eV": 0.0, "absorption_of_a_small_sphere_in_water_um2_per_um3": {"400 to 700 nm": 23, "700 to 1350 nm": 4.4}, "mean_interband_ε2_from_800_to_2500_nm": 27}, "structure": {"cell": {"a": 5.653, "c": 3.705}, "sites": [["Ca", "1a", 0, 0, 0], ["Rh", "3k", 0.5009, 0.4991, 0.5], ["Ga", "1c", "1/3", "2/3", 0], ["Ge", "1e", "2/3", "1/3", 0]], "relaxed_in": "r²SCAN", "starting_structure": "a calculated one from the Open Quantum Materials Database"}, "ground_state": {"method": "r²SCAN", "program": "dft", "energy_above_hull_meV_per_atom": 4, "magnetic_order": "none"}, "notes_on_the_results": {"notes": ["The free electrons' plasma energy is 5.62 eV (3.1 across c and 8.7 along c). The plasmon is given for light polarised along c, where the crystal conducts best. That polarisation's ε₁ first rises through zero at 4.54 eV, but with an ε₂ of 4.3 that is too damped to count as a plasmon. With such a loss a zero counts only if its width is under a fifth of its energy, and this one's width is 1.58 eV. The lowest zero that is sharp, or has little loss, is the plasmon at 12.41 eV.", "Up to 8 eV, the mean ε₂ of the transitions between bands has a local peak of 48 at 0.9 eV. For light polarised along c, the ε₂ of the transitions between bands is already over 1 at 0.3 eV, the lowest energy that is looked at, so no onset is given. A clear window, in which it stays under 1 just above the plasmon, is looked for only where the plasmon lies under 5 eV.", "At 633 nm, by axis, ε is 1.9 + 20i across c and −20 + 6.8i along c. Depending on the polarisation, it reflects 52% across c and 87% along c, a contrast of 35 points.", "The absorption of a small sphere of it in water has no strong, clear peak between 0.5 and 5 eV, but rises to 52 μm² per μm³ by 5 eV. The sphere's plasmon needs ε₁ near −3.5 and a small ε₂.", "From 5.23 eV to 6.77 eV, ε₁ is negative for one polarisation and positive for another, and that is the widest of several such stretches. But to count as hyperbolic it has to be larger in size than ε₂ in both, and no such range is 0.05 eV wide. Within that stretch it comes nearest at 5.84 eV, where ε is 1.4 + 4.7i across c and −1.5 + 5.6i along c."]}, "run_times": {"this_property": ["r²SCAN single point with independent-particle optics (6 atoms, 768 k-points, 51 empty bands): 29 min on 4 vCPUs (AMD EPYC)."]}}